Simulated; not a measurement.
{"formula": "ZrCo5Ga7", "space_group": "Imm2", "property": "electric field gradients and quadrupole couplings", "method": {"name": "r²SCAN", "program": "dft", "known_error": "In our tests on 74 crystals, none a known magnet or with a U, 83 quadrupole couplings lay typically 10% from the measured ones, but small ones can be far off, and in four salts with nearly degenerate d orbitals Fe's Mössbauer splittings were mostly 1.6 to 3 times too large."}, "notes": ["The gradients are for atoms at rest. Vzz is the tensor's principal value of largest size. A coupling is the size of eQVzz/h, for the isotope's tabulated quadrupole moment Q (Stone, IAEA, INDC(NDS)-0833, 2021). A site's number counts its element's sites in the structure's order.", "The gradients are those of the magnetic state, whose order, uneven filling of the orbitals or slight distortion can give a site a gradient or an asymmetry that the structure's symmetry forbids. Where it makes a site's atoms differ, the largest is given. An NQR line leaves out the hyperfine field of that order, which would split it.", "The remaining notes are on the crystal's structure and ground state.", "r²SCAN puts the magnetic metals Cr, Fe and Co too low in energy beside many of their compounds, so one that has been made can seem unstable, most of all where that element is among its competing phases.", "r²SCAN can give a metal moments that are too large, or that the real one lacks, and can choose the wrong order."], "caution": "Some of these results are doubtful; see the notes after them.", "values": {"sites": {"Zr": {"Vzz_1e21_V_per_m2": -1.76, "asymmetry": 0.08, "isotope": "91Zr", "quadrupole_coupling_size_MHz": 7.51, "highest_NQR_line_MHz": 2.25}, "Co1": {"Vzz_1e21_V_per_m2": 4.79, "asymmetry": 0.07, "isotope": "59Co", "quadrupole_coupling_size_MHz": 48.6, "highest_NQR_line_MHz": 10.4}, "Co2": {"Vzz_1e21_V_per_m2": 3.59, "asymmetry": 0.43, "isotope": "59Co", "quadrupole_coupling_size_MHz": 36.4, "highest_NQR_line_MHz": 7.65}, "Ga1": {"Vzz_1e21_V_per_m2": 6.81, "asymmetry": 0.11, "Vzz_axis": "along a", "isotope": "69Ga", "quadrupole_coupling_size_MHz": 28.1, "highest_NQR_line_MHz": 14.1}, "Ga2": {"Vzz_1e21_V_per_m2": 2.2, "asymmetry": 0.61, "Vzz_axis": "along a", "isotope": "69Ga", "quadrupole_coupling_size_MHz": 9.11, "highest_NQR_line_MHz": 4.83}, "Ga3": {"Vzz_1e21_V_per_m2": 9.71, "asymmetry": 0.79, "Vzz_axis": "along c", "isotope": "69Ga", "quadrupole_coupling_size_MHz": 40.1, "highest_NQR_line_MHz": 22.1}, "Ga4": {"Vzz_1e21_V_per_m2": 7.86, "asymmetry": 0.97, "isotope": "69Ga", "quadrupole_coupling_size_MHz": 32.5, "highest_NQR_line_MHz": 18.6}, "Ga5": {"Vzz_1e21_V_per_m2": 8.48, "asymmetry": 0.78, "Vzz_axis": "along a", "isotope": "69Ga", "quadrupole_coupling_size_MHz": 35.1, "highest_NQR_line_MHz": 19.2}}}, "structure": {"cell": {"a": 4.918, "b": 8.563, "c": 8.37}, "sites": [["Zr", "2a", 0, 0, 0], ["Co", "2b", 0, 0.5, 0.2728], ["Co", "8e", 0.2443, 0.2568, 0.7515], ["Ga", "2a", 0, 0, 0.3509], ["Ga", "2a", 0, 0, 0.6654], ["Ga", "2b", 0, 0.5, 0.7306], ["Ga", "4d", 0, 0.3062, 0.4917], ["Ga", "4d", 0, 0.3423, 0.0156]], "relaxed_in": "r²SCAN", "starting_structure": "a calculated one from the Alexandria database"}, "ground_state": {"method": "r²SCAN", "program": "dft", "energy_above_hull_meV_per_atom": 45, "magnetic_order": "ferromagnetic"}, "notes_on_the_results": {"notes": ["By Löwdin's projections, Ga3's p orbital along the axis of Vzz holds 0.68 electrons, and the two across it 0.87 each on average; Ga4's p orbital along the axis of Vzz holds 0.69 electrons, and the two across it 0.88 each on average; Ga5's p orbital along the axis of Vzz holds 0.63 electrons, and the two across it 0.85 each on average. These counts move charge from anions to cations, so they compare only between sites with like neighbours, and to about 0.03 electron. In our tests such counts followed large changes of a gradient, but not always those of about 10%.", "At Zr, Co1 and Co2, a coarser mesh of k-points may change the gradient by up to a quarter, or by 0.04 × 10²¹ V/m² where it is small.", "Where the asymmetry is near 1, Vzz's sign and axis say little."]}, "run_times": {"this_property": ["r²SCAN single point with electric field gradients, 2 runs (13 atoms, spin-polarised): 77 s (500 k-points) and 1.9 min (1,215 k-points) on 16 vCPUs (AMD EPYC).", "r²SCAN single point (13 atoms, 500 k-points, spin-polarised): 1.9 min on 16 vCPUs (Intel Xeon).", "Together these used 82 vCPU-minutes."]}}